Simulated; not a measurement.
{"formula": "BaCa3Pt", "space_group": "I4mm", "property": "optical response and colour of a metal", "method": {"name": "r²SCAN+rVV10", "program": "dft", "known_error": "In our tests on 21 metals, its reflectance near 633 nm missed the measured one by 4 percentage points in the median, but by 19 to 28 in copper, TiN and AuAl₂, and in an earlier test by 38 in VN."}, "notes": ["The spectrum is that of independent particles, without local fields or spin–orbit coupling. The free electrons' damping isn't calculated, but taken as 0.1 eV. The transitions between bands are smeared by 0.1 eV, and their lifetimes, which would smooth peaks and dips, are left out.", "A reflectance is a flat surface's at normal incidence, and the colour is that of its mirror reflection in daylight. They and ε are means over polarisations. The film is free-standing and has that mean ε, and the sunlight is AM1.5G. The sphere is far smaller than the wavelength, and a value for a range is a mean over photon energy.", "Local fields would change ε most for light polarised perpendicular to its layers.", "The lowest plasmon is taken as the first energy at which ε₁ rises through zero with an ε₂ under 2, or under 5 if that zero is sharp. The strongest peak of energy loss can lie far higher."], "values": {"unscreened_plasma_energy_of_free_electrons_eV": 1.4, "polarisation_of_plasmon_and_onset": "none, as they are those of the mean ε", "lowest_plasmon_eV": 4.82, "interband_onset_eV": null, "width_of_clear_window_above_plasmon_eV": 0.0, "reflectance_percent": {"450 nm": 49, "550 nm": 56, "633 nm": 63, "650 nm": 64}, "permittivity_at_633_nm": {"ε1": -6.9, "ε2": 7.7}, "interband_ε2": {"0.5 eV": 50, "0.75 eV": 50, "1 eV": 37, "1.25 eV": 27, "1.5 eV": 15, "2 eV": 7.3, "3 eV": 3.7, "5 eV": 2.9}, "plasmonic_quality_−ε1/ε2_at_633_nm": 0.9, "colour_CIELAB": {"L*": 80, "a*": 0, "b*": 8, "C*": 8}, "sunlight_absorbed_by_an_opaque_piece_percent": 40, "daylight_through_a_10_nm_film_percent": 50, "width_of_hyperbolic_range_eV": 0.0, "absorption_of_a_small_sphere_in_water_um2_per_um3": {"400 to 700 nm": 47, "700 to 1350 nm": 6.6}, "mean_interband_ε2_from_800_to_2500_nm": 36}, "structure": {"cell": {"a": 5.722, "c": 11.895}, "sites": [["Ba", "2a", 0, 0, 0], ["Ca", "2a", 0, 0, 0.4883], ["Ca", "4b", 0, 0.5, 0.2449], ["Pt", "2a", 0, 0, 0.255]], "relaxed_in": "r²SCAN+rVV10", "starting_structure": "a calculated one from the Alexandria database"}, "ground_state": {"method": "r²SCAN+rVV10", "program": "dft", "energy_above_hull_meV_per_atom": 39, "magnetic_order": "none"}, "notes_on_the_results": {"notes": ["With the transitions between bands, the lowest plasmon lies at 4.82 eV, where the mean ε₁ rises through zero and ε₂, with the free electrons' part, is 2.4. With such a loss a zero counts only if its width is under a fifth of its energy, and this one's width is 0.96 eV. By axis, the lowest plasmons are: 4.80 eV across c and 5.48 eV (a zero at 4.84 eV is too damped) along c.", "Up to 8 eV, the mean ε₂ of the transitions between bands has a local peak of 3.4 at 5.9 eV. It is already over 1 at 0.3 eV, the lowest energy that is looked at, so no onset is given. It is over 1 at the plasmon, so no clear window, in which it would stay under 1, opens there.", "At 633 nm, depending on the polarisation, it reflects 66% across c and 57% along c, a contrast of 9 points.", "Between 0.5 and 5 eV, a small sphere of it in water absorbs with its most prominent peak at 2.76 eV, where its cross-section for each volume is 77 μm² per μm³ and ε is −2.5 + 3.0i for the polarisation that absorbs most. The sphere's plasmon needs ε₁ near −3.5 and a small ε₂.", "From 7.61 eV to 7.90 eV, ε₁ is negative for one polarisation and positive for another, and that is the widest of several such stretches. But to count as hyperbolic it has to be larger in size than ε₂ in both, and no such range is 0.05 eV wide. Within that stretch it comes nearest at 7.76 eV, where ε is 0.20 + 1.5i across c and −0.24 + 1.8i along c."]}, "run_times": {"this_property": ["r²SCAN+rVV10 single point with independent-particle optics (5 atoms, 392 k-points, 196-point k-mesh for the optics, 106 bands, k·p interpolation between the k-points): 60 s on 4 vCPUs (AMD EPYC)."]}}